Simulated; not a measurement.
{"formula": "Ni3Bi2S2", "space_group": "C2/m", "property": "relaxed structure and formation energy", "method": {"name": "r²SCAN", "program": "dft", "known_error": "On compounds other than oxides and halides in our tests, it missed measured formation enthalpies by 0.06 eV per atom and volumes by 1.6% on average. Its competing phases and elements may have used any of our builds. Put on one zero, their energies agreed within 0.13 meV per atom in nine of ten, but about one magnetic run in fifty ended in another state."}, "notes": ["The values with spin–orbit coupling rest on a further run, with no atom moved. All the others leave it out. In our tests on four compounds of Pb, formation energies lay 0.12 eV per atom below measured enthalpies on average without the coupling, and 0.03 below with it.", "The hull is built from a list of measured and predicted phases of these elements, in the same method. Most of those were relaxed by a learned potential and then loosely by DFT, which in a few left the potential's cell as it was.", "In our tests the cohesive energies of 22 transition metals missed by 0.4 eV per atom on average, and a compound carries its elements' errors in proportion.", "Without spin–orbit coupling, which lowers free atoms of Tl, Pb, Bi and Po, the cohesive energy is too high.", "The states at the Fermi level are averaged over about 0.1 eV.", "A label such as Ni1 counts that element's sites, in the structure's order."], "structure": {"cell": {"a": 11.111, "b": 8.07, "c": 8.059, "beta": 45.48}, "sites": [["Ni", "4e", 0.25, 0.25, 0], ["Ni", "4g", 0, 0.2309, 0], ["Ni", "4i", 0.2286, 0, 0.2883], ["Bi", "4i", 0.0032, 0, 0.2438], ["Bi", "4i", 0.4922, 0, 0.7819], ["S", "8j", 0.2274, 0.2691, 0.2893]], "relaxed_in": "r²SCAN", "before_relaxation": {"source": "a measured one from the Crystallography Open Database", "space_group": "C2/m", "cell": {"a": 11.065, "b": 8.078, "c": 11.451, "beta": 90.02}, "sites": [["Ni", "4e", 0.25, 0.25, 0], ["Ni", "4f", 0.25, 0.25, 0.5], ["Ni", "4g", 0, 0.2365, 0], ["Ni", "4h", 0, 0.2624, 0.5], ["Ni", "4i", 0.1243, 0, 0.3588], ["Ni", "4i", 0.3754, 0, 0.1403], ["Bi", "4i", 0.1228, 0, 0.6147], ["Bi", "4i", 0.1244, 0, 0.1234], ["Bi", "4i", 0.3754, 0, 0.3766], ["Bi", "4i", 0.3764, 0, 0.8818], ["S", "8j", 0.1252, 0.2709, 0.3531], ["S", "8j", 0.126, 0.2292, 0.8532]]}}, "values": {"formation_energy_eV_per_atom": -0.318, "energy_above_hull_meV_per_atom": 0, "cohesive_energy_eV_per_atom": 3.81, "band_gap_eV": 0.0, "states_at_fermi_level_per_eV_per_atom": 0.29, "unenhanced_sommerfeld_coefficient_mJ_per_K2_per_mol_of_atoms": 0.69, "density_g_per_cm3": 8.48, "volume_Å3_per_atom": 18.4, "magnetic_order": "none", "formation_energy_with_spin_orbit_eV_per_atom": -0.289, "band_gap_with_spin_orbit_eV": 0.0, "states_at_fermi_level_with_spin_orbit_per_eV_per_atom": 0.39, "dimensions_of_bonding": 3, "is_polar": false, "nearest_neighbours_Å": {"Ni–S": 2.17, "Ni–Bi": 2.69}, "neighbours": {"Ni1": "2 S at 2.17 Å (180° apart), 2 Ni at 2.78 Å and 4 Bi (2 at 2.79 and 2 at 2.81 Å)", "Ni2": "2 S at 2.17 Å (180° apart), 4 Bi (2 at 2.73 and 2 at 2.83 Å) and 2 Ni at 2.78 Å", "Ni3": "2 S at 2.17 Å (179° apart) and 4 Bi at 2.69 to 2.91 Å", "Bi1": "6 Ni at 2.69 to 2.81 Å and 8 S at 3.38 to 3.59 Å", "Bi2": "6 Ni at 2.74 to 2.91 Å and 6 S (2 at 3.39, 2 at 3.42 and 2 at 3.50 Å) [2 more S at 3.64 Å]", "S": "3 Ni at 2.17 Å and 8 Bi at 3.38 to 3.64 Å"}, "shortest_distances_of_other_pairs_Å": {"Bi–Bi": 3.64}, "lowest_mixture_of_other_formulas": [{"formula": "Ni3S2", "space_group": "R32", "share_of_atoms": 0.714, "formation_energy_eV_per_atom": -0.432, "structure_is_from": "the Materials Project"}, {"formula": "Bi", "share_of_atoms": 0.286}], "energy_above_that_mixture_meV_per_atom": -10}, "measured": ["Measured at an unlisted temperature: a = 11.065 Å, b = 8.078 Å, c = 15.921 Å and β = 45.99° (Izvestiya Akad. Nauk, Seriya Khimicheskaya 50, 337, 2001; COD 1525608). The relaxed volume is 0.7% larger. The relaxed crystal is more symmetric than the measured one: its cell's shape differs by strains of up to 1.0%, and its atoms are displaced by up to 0.13 Å. The measured crystal has twice as many atoms in its primitive cell.", "The measured superconducting critical temperature is about 0.7 K (quoted by Kim et al., arXiv:2306.00261, 2023).", "Measured on Ni3Bi2S2 (parkerite, Pmc21): density 8.4 g/cm³.", "Measured: volume 18.28 Å³/atom (diffraction)."], "notes_on_the_results": {"notes": ["DFT reaches this structure both by itself and after a learned potential has taken the relaxation's first steps. No distortion of lower symmetry was looked for, except any that an order of spins or orbitals brings, so the crystal may be unstable against one.", "The crystal's relaxation began in space group C2/m with 28 atoms in the primitive cell, and ended within 0.03 Å of a smaller cell in that group.", "Through its 8 S, Bi1 shares faces with 5 Bi, edges with 10 Bi, and corners with 10 Bi. Through its 6 S, Bi2 shares faces with 4 Bi, edges with 8 Bi, and corners with 6 Bi (Bi–S–Bi 103 to 165°). That count leaves out Ni.", "The formation energy is relative to ferromagnetic fcc Ni, rhombohedral Bi and orthorhombic S₈.", "Another structure of this formula, one from the Materials Project in space group I2_13, lies 1 meV per atom below the crystal, which counts as a tie, and has nearly the same volume.", "The relaxed crystal is itself among the listed phases, one from the Materials Project, and the Materials Project or the COD lists a sample in its space group.", "No lower state came from starting with parallel spins.", "Its electrons could fill whole bands, but these overlap the next by at least 1.67 eV."]}, "run_times": {"relaxation_and_ground_state": ["The learned potential PET-OMat, first guess at the structure, which DFT may not use (28 atoms): 11 s on 4 vCPUs (AMD EPYC).", "r²SCAN single point, 9 runs: from 11 s (28 atoms, 18 k-points, spin-polarised) to 30 s (28 atoms, 75 k-points, spin-polarised, light settings) on 16 vCPUs (AMD EPYC), summing to 2.9 min.", "r²SCAN single point, 2 runs (14 atoms): 16 s (5×5×5 k-mesh, light settings) and 22 s (32 k-points, spin-polarised) on 4 vCPUs (AMD EPYC).", "r²SCAN relaxation, 3 runs: from 24 s (28 atoms, 32 k-points, 5 steps) to 63 s (28 atoms, 96 k-points, 9 steps) on 16 vCPUs (AMD EPYC), summing to 1.9 min.", "r²SCAN single point with band energies (14 atoms, 180 k-points, bands at 237 k-points): 27 s on 16 vCPUs (AMD EPYC).", "r²SCAN single point with density of states (14 atoms, 80 k-points, 640-point k-mesh for the density of states): 19 s on 16 vCPUs (AMD EPYC).", "r²SCAN+SOC single point with density of states (14 atoms, 80 k-points, 640-point k-mesh for the density of states): 53 s on 16 vCPUs (AMD EPYC).", "Together these used 1.8 vCPU-hours."]}}